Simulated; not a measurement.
{"material": "amorphous Al₀.₇Ta₀.₃O₁.₈ on 4H-SiC", "family": "amorphous insulators on GaN and silicon carbide", "design": {"channel": "4H-SiC", "host": "Al", "guest": "Ta", "share": 0.3, "nitrogen": 0}, "what": "one cell of amorphous Al₀.₇Ta₀.₃O₁.₈", "formula": "Al28Ta12O72", "method": "Quenched from the melt with the learned potential PET-MAD, which also gave the vibrations, and relaxed with its cell in r²SCAN (our DFT code). The gap with vibrations is from one snapshot, so its difference from the gap at rest is noisy. A gap is at Γ. It passes over one filled level for every 20 anions, and up to as many empty ones that are spread over fewer than ten atoms. The number of empty levels that are passed over is 1 in r²SCAN, 1 in HSE06, and in dielectric-dependent PBE0 1 at rest and 2 in the snapshot. So those four gaps may not all end on the same level. With 1 empty level passed over in each, and the same filled ones, the gaps would be 4.44, 5.59, 7.15 and 6.58 eV. Our DFT code is version 0.2.0, and VASP is version 6.6.1, in our patched build r10. PET-MAD gives forces in two ways, as the gradient of its energy and by a quicker direct prediction, which needn't agree with it. This cell was quenched with the gradient, and the glasses in the method's own check against measurements with the direct forces. The optical permittivity is from r²SCAN in VASP.", "check_against_measurements": {"summary": "Barriers for holes were compared with 18 photoemission values from three groups, mostly of simple oxides on GaN. A change of insulator within one group's values was 0.63 eV off, against 1.03 eV for predicting no change, but among the metal oxides alone it was hardly better than predicting no change. Barriers for electrons failed the same check (1.6 eV off, no better than no change), and oxynitrides, the interface's own dipole and the other properties are unchecked.", "properties": {"barrier for holes": {"bar": "missed, with an error in a change of 0.63 eV, where 0.5 was allowed and predicting no change gives 1.03", "least_change_taken_as_resolved": "0.65 eV"}}, "failed": {"barrier for electrons": "an error in a change of 1.63 eV, against a bar of 0.50 and 1.60 for predicting no change"}}, "known_limit": "Against 12 measured cases on GaN and SiC, ten of this method's conduction edges were within about 0.8 eV, as often high as low. MgO's was about 3 eV too low, and that of an oxide of Al and Ti 1.5 eV too high. So a change in the barrier for electrons between insulators was no better than predicting none.", "caveats": ["By our own rule, a cell is partly crystallised if its cations' strongest Bragg peak is over half a perfect crystal's. Glassy ones have 0.15 to 0.4 of it, and some lie between.", "The hybrid's gaps of these glasses can miss those of real films by about 2 eV either way. Silica's is 9.9 eV against a measured 8.9 (Afanas'ev and Stesmans, 2000), and MgO's barriers on GaN are 2.3 eV for holes and 0.1 for electrons, against a measured 1.2 and 2.8 (Supardan and colleagues, 2019)."], "quench_ps": 13.8, "partly_crystallised": false, "density_g_cm3": 4.517, "optical_permittivity_zz": 3.037, "gap_ev": {"r2scan": 4.438, "hse06": 5.591, "dielectric_dependent_pbe0": 7.149, "dielectric_dependent_pbe0_with_vibrations": 6.743}, "cations": {"Al": {"anions_around": 4.321, "median_bond_angstrom": 1.783}, "Ta": {"anions_around": 5.583, "median_bond_angstrom": 1.976}}, "largest_force_left_ev_angstrom": 0.028, "structure_from_learned_potential": {"lattice_angstrom": [[11.461, 0.0, 0.0], [0.0, 11.461, 0.0], [0.0, 0.0, 11.461]], "sites_fractional": [["Ta", 0.985, 0.4207, 0.0914], ["Al", 0.8958, 0.7011, 0.7655], ["O", 0.8244, 0.178, 0.9928], ["Al", 0.5505, 0.7721, 0.0865], ["O", 0.4853, 0.5141, 0.8396], ["O", 0.0782, 0.1651, 0.5439], ["Ta", 0.0094, 0.0695, 0.4114], ["Ta", 0.8281, 0.1619, 0.166], ["Ta", 0.0016, 0.222, 0.6853], ["O", 0.0783, 0.8306, 0.1163], ["Al", 0.9945, 0.7878, 0.2572], ["O", 0.6721, 0.82, 0.006], ["O", 0.3575, 0.7689, 0.7973], ["O", 0.3506, 0.8089, 0.3345], ["O", 0.3452, 0.9483, 0.9252], ["O", 0.5597, 0.6303, 0.1428], ["O", 0.1014, 0.3211, 0.0544], ["O", 0.4733, 0.0675, 0.7627], ["O", 0.3064, 0.5514, 0.199], ["Ta", 0.3308, 0.3308, 0.5131], ["O", 0.7358, 0.0044, 0.1632], ["O", 0.2161, 0.7356, 0.5269], ["O", 0.0539, 0.6533, 0.7254], ["Ta", 0.1081, 0.9982, 0.1584], ["O", 0.8649, 0.7833, 0.1815], ["Al", 0.1569, 0.5755, 0.2011], ["O", 0.9246, 0.7227, 0.9127], ["O", 0.4745, 0.7199, 0.5414], ["O", 0.0631, 0.5464, 0.4979], ["O", 0.1802, 0.8687, 0.7338], ["O", 0.9525, 0.0562, 0.1405], ["Al", 0.1016, 0.6871, 0.448], ["Ta", 0.8065, 0.279, 0.4702], ["Al", 0.3773, 0.1862, 0.7248], ["O", 0.4918, 0.38, 0.1474], ["O", 0.1118, 0.6861, 0.2936], ["Al", 0.3536, 0.0645, 0.0261], ["Al", 0.5625, 0.2593, 0.0873], ["O", 0.7337, 0.7452, 0.7698], ["Al", 0.606, 0.0157, 0.7038], ["Al", 0.1973, 0.7117, 0.7569], ["Ta", 0.4654, 0.523, 0.2175], ["O", 0.3588, 0.923, 0.5738], ["O", 0.6604, 0.2467, 0.3993], ["O", 0.278, 0.3145, 0.6796], ["O", 0.8766, 0.3269, 0.1708], ["Al", 0.0471, 0.7242, 0.9992], ["O", 0.0308, 0.9497, 0.5366], ["O", 0.412, 0.4627, 0.5757], ["Al", 0.7411, 0.86, 0.8703], ["Al", 0.0624, 0.4254, 0.3999], ["O", 0.7289, 0.0043, 0.7956], ["O", 0.1808, 0.7279, 0.9218], ["O", 0.8636, 0.2176, 0.7922], ["Al", 0.3153, 0.7978, 0.9443], ["Al", 0.5726, 0.3887, 0.8483], ["O", 0.0601, 0.5839, 0.0765], ["Al", 0.1579, 0.0874, 0.8591], ["Al", 0.6149, 0.7484, 0.6461], ["O", 0.0104, 0.046, 0.7782], ["Al", 0.3501, 0.7963, 0.4843], ["O", 0.4325, 0.2929, 0.391], ["O", 0.9228, 0.8356, 0.6805], ["O", 0.7141, 0.414, 0.796], ["O", 0.1233, 0.0316, 0.9972], ["O", 0.3998, 0.1789, 0.5659], ["O", 0.105, 0.2336, 0.8269], ["O", 0.072, 0.4572, 0.2514], ["O", 0.1177, 0.1151, 0.2928], ["O", 0.2647, 0.5785, 0.7151], ["Al", 0.011, 0.5322, 0.6429], ["Al", 0.8559, 0.0734, 0.8707], ["O", 0.8693, 0.1732, 0.5753], ["O", 0.738, 0.3882, 0.5645], ["O", 0.7176, 0.8052, 0.5424], ["O", 0.5277, 0.8975, 0.1744], ["O", 0.2893, 0.9895, 0.1534], ["Al", 0.1935, 0.2996, 0.9365], ["O", 0.6371, 0.3117, 0.9649], ["Al", 0.735, 0.4962, 0.669], ["Al", 0.5854, 0.0423, 0.1878], ["O", 0.6631, 0.1969, 0.1832], ["Al", 0.3775, 0.8695, 0.2045], ["O", 0.2614, 0.0755, 0.7437], ["Al", 0.0501, 0.9265, 0.6856], ["O", 0.5451, 0.873, 0.7133], ["O", 0.9235, 0.3746, 0.4172], ["O", 0.3907, 0.7696, 0.0728], ["O", 0.8934, 0.4184, 0.9581], ["Al", 0.7996, 0.883, 0.0913], ["O", 0.5115, 0.5339, 0.3717], ["O", 0.8647, 0.5751, 0.6727], ["Ta", 0.3642, 0.9282, 0.733], ["O", 0.2631, 0.4259, 0.9013], ["O", 0.8847, 0.1668, 0.3336], ["O", 0.4666, 0.3027, 0.7806], ["O", 0.0468, 0.9239, 0.3105], ["Ta", 0.5324, 0.1588, 0.4488], ["O", 0.0117, 0.38, 0.6646], ["O", 0.8507, 0.9786, 0.4219], ["Al", 0.792, 0.3144, 0.9001], ["O", 0.8525, 0.9383, 0.9539], ["O", 0.1942, 0.3593, 0.436], ["Al", 0.5067, 0.5735, 0.5202], ["O", 0.9524, 0.7442, 0.4236], ["O", 0.4891, 0.1199, 0.0791], ["O", 0.6222, 0.5888, 0.6236], ["Ta", 0.3493, 0.455, 0.7674], ["O", 0.284, 0.1782, 0.9506], ["O", 0.6158, 0.082, 0.5677], ["Ta", 0.8685, 0.8518, 0.5157], ["O", 0.5172, 0.0586, 0.3272]]}, "structure_after_r2scan": {"lattice_angstrom": [[11.292, -0.107, -0.183], [-0.107, 11.708, -0.142], [-0.183, -0.142, 11.348]], "sites_fractional": [["Ta", 0.9909, 0.42, 0.0931], ["Al", 0.8933, 0.706, 0.7635], ["O", 0.8288, 0.1745, 0.9903], ["Al", 0.5553, 0.7715, 0.0892], ["O", 0.4891, 0.5089, 0.8414], ["O", 0.0746, 0.1662, 0.5471], ["Ta", 0.0115, 0.0674, 0.4109], ["Ta", 0.8364, 0.1597, 0.1632], ["Ta", 0.0013, 0.229, 0.6878], ["O", 0.0829, 0.8262, 0.1181], ["Al", 0.9964, 0.7878, 0.2582], ["O", 0.6687, 0.8232, 0.001], ["O", 0.3585, 0.7718, 0.7899], ["O", 0.3494, 0.8086, 0.3353], ["O", 0.3511, 0.9473, 0.9247], ["O", 0.5622, 0.6324, 0.1448], ["O", 0.111, 0.3242, 0.0637], ["O", 0.4713, 0.0697, 0.7572], ["O", 0.31, 0.5514, 0.2004], ["Ta", 0.3237, 0.329, 0.5107], ["O", 0.74, 0.0068, 0.1579], ["O", 0.2178, 0.7318, 0.5387], ["O", 0.0518, 0.6631, 0.7148], ["Ta", 0.1141, 0.9918, 0.1615], ["O", 0.8622, 0.7895, 0.1825], ["Al", 0.1602, 0.5817, 0.2057], ["O", 0.9276, 0.7197, 0.9123], ["O", 0.4723, 0.7168, 0.5422], ["O", 0.0582, 0.5469, 0.5005], ["O", 0.1802, 0.8719, 0.7345], ["O", 0.957, 0.0499, 0.1415], ["Al", 0.0962, 0.6857, 0.4562], ["Ta", 0.801, 0.2832, 0.4681], ["Al", 0.3725, 0.1852, 0.7209], ["O", 0.4984, 0.3789, 0.1449], ["O", 0.1126, 0.6883, 0.3008], ["Al", 0.3533, 0.0612, 0.0291], ["Al", 0.5673, 0.2568, 0.0885], ["O", 0.7321, 0.7498, 0.7666], ["Al", 0.602, 0.0167, 0.6972], ["Al", 0.2008, 0.7142, 0.7445], ["Ta", 0.4707, 0.5214, 0.2145], ["O", 0.3566, 0.9237, 0.571], ["O", 0.653, 0.2404, 0.3968], ["O", 0.2714, 0.3126, 0.6776], ["O", 0.8861, 0.3219, 0.1692], ["Al", 0.0546, 0.7189, 0.9964], ["O", 0.0292, 0.9529, 0.5396], ["O", 0.4059, 0.4622, 0.5751], ["Al", 0.7295, 0.8677, 0.8633], ["Al", 0.055, 0.429, 0.3998], ["O", 0.7285, 0.0083, 0.7891], ["O", 0.1843, 0.7284, 0.9158], ["O", 0.8654, 0.2168, 0.7924], ["Al", 0.3196, 0.7993, 0.94], ["Al", 0.5732, 0.3847, 0.8508], ["O", 0.0662, 0.5843, 0.0754], ["Al", 0.156, 0.0913, 0.8643], ["Al", 0.6137, 0.7494, 0.6443], ["O", 0.0082, 0.048, 0.782], ["Al", 0.3492, 0.7947, 0.4857], ["O", 0.4248, 0.2906, 0.3892], ["O", 0.9194, 0.8386, 0.6794], ["O", 0.7132, 0.4068, 0.794], ["O", 0.1289, 0.0272, 0.9995], ["O", 0.3906, 0.1789, 0.5618], ["O", 0.1068, 0.2351, 0.8336], ["O", 0.0715, 0.4672, 0.2546], ["O", 0.1267, 0.1082, 0.2968], ["O", 0.2584, 0.5732, 0.7236], ["Al", 0.0075, 0.5336, 0.6463], ["Al", 0.8596, 0.0722, 0.8674], ["O", 0.8621, 0.1848, 0.5775], ["O", 0.7299, 0.3911, 0.5602], ["O", 0.7133, 0.8061, 0.5373], ["O", 0.5375, 0.8947, 0.1812], ["O", 0.297, 0.9862, 0.1568], ["Al", 0.201, 0.2987, 0.9465], ["O", 0.6414, 0.3076, 0.9657], ["Al", 0.7293, 0.494, 0.6715], ["Al", 0.5901, 0.0421, 0.1863], ["O", 0.6711, 0.1955, 0.1844], ["Al", 0.3848, 0.8694, 0.2084], ["O", 0.2569, 0.0765, 0.7464], ["Al", 0.0477, 0.9299, 0.6894], ["O", 0.5465, 0.8752, 0.7146], ["O", 0.9131, 0.3811, 0.4114], ["O", 0.3939, 0.7716, 0.0724], ["O", 0.8987, 0.4132, 0.9558], ["Al", 0.8035, 0.8862, 0.0868], ["O", 0.5133, 0.532, 0.3724], ["O", 0.8611, 0.5725, 0.6799], ["Ta", 0.3603, 0.931, 0.7326], ["O", 0.27, 0.4213, 0.9076], ["O", 0.8922, 0.1681, 0.3362], ["O", 0.4625, 0.3007, 0.781], ["O", 0.0514, 0.9217, 0.3129], ["Ta", 0.5217, 0.1565, 0.4442], ["O", 0.0111, 0.3841, 0.6689], ["O", 0.851, 0.9789, 0.4163], ["Al", 0.7937, 0.3095, 0.8988], ["O", 0.851, 0.9385, 0.9482], ["O", 0.1834, 0.3567, 0.4338], ["Al", 0.5017, 0.5717, 0.522], ["O", 0.9502, 0.7459, 0.4249], ["O", 0.4941, 0.1172, 0.0771], ["O", 0.6203, 0.5897, 0.6261], ["Ta", 0.3461, 0.452, 0.7692], ["O", 0.2848, 0.1762, 0.9592], ["O", 0.6077, 0.0791, 0.561], ["Ta", 0.8656, 0.8551, 0.5117], ["O", 0.5059, 0.0599, 0.3174]]}, "run_times": ["r²SCAN and HSE06 on the channel's crystal in our DFT code (8 atoms): 8 s on 16 vCPUs (Intel Xeon).", "melt and quench of the insulator on the channel with PET-MAD, 10 runs (292 atoms): 1,014 to 2,897 s each on 16 vCPUs (AMD EPYC, Intel Xeon).", "r²SCAN relaxation of the stack in our DFT code, 10 runs (388 atoms): 188 to 402 s each on 16 vCPUs (AMD EPYC, Intel Xeon).", "melt, quench and vibrations of the glass with PET-MAD, on its energy's gradient, 6 runs (112 atoms): 3,404 to 3,529 s each on 4 vCPUs (AMD EPYC).", "r²SCAN relaxation of the glass in our DFT code, 6 runs (112 atoms): 133 to 341 s each on 16 vCPUs (AMD EPYC, Intel Xeon).", "levels of the glass in our DFT code, once with HSE06 and twice with dielectric-dependent PBE0, 6 runs (112 atoms): 190 to 817 s each on 16 vCPUs (AMD EPYC, Intel Xeon)."]}